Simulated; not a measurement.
{"material": "amorphous Ag₂₄Si₁₇Ge₇Te₅₂", "family": "selector and phase-change alloys", "design": {"base": "Te", "second": "Ag", "second_percent": 24, "third": "Ge", "third_percent": 7, "fourth": "Si", "fourth_percent": 17}, "nominal_atomic_percent": {"Ag": 24.0, "Ge": 7.0, "Si": 17.0, "Te": 52.0}, "method": "One cell of this glass, which learned potentials quenched from the melt and DFT then relaxed. One cell's values scatter about the glass's. The melts were cooled under a load, which was chosen to bring six trial glasses near their measured densities. So fast a quench leaves more disorder than a real glass has, and the composition may really crystallise or unmix. VASP then calculated the cells in r²SCAN+rVV10 at one k-point, without spin. A cell counts as relaxed if no force is over 0.15 eV/Å. A learned potential proposes how the ions follow a strain or a field, and directions in which it slides are pinned. That can leave one cell's modulus a fifth too high. The moduli are Voigt's averages, an upper bound. Neighbours are counted within 0.4 Å of the sum of their covalent radii but not across four-membered rings, and their means are over the atoms. The mean bond length averages each kind of bond's median. The formation energy is from the elements' crystals and molecules, whose runs had their own cutoff and k-meshes, with no correction. The electrons' responses are plain r²SCAN's. The spectrum is of independent electrons on a finer mesh, with the empty bands raised by HSE06's shift. Tauc's line is fitted where α is 100,000 to 400,000 per cm. The index is at 1550 nm, from that spectrum alone. The index leaves out the defects' absorption, below the Tauc gap or under 0.25 eV in r²SCAN. A nearly gapless cell's index can be a fifth from the others'.", "check_against_measurements": {"summary": "Against measurements on chalcogenide films and glasses, this method's mean error, and its root-mean-square error in a change, were: density 3% low and 4% (32 cases, and 1 with no value); Young's modulus 14% low and 20% (32 cases); index 7% high and 11% (18 cases); dielectric constant κ 4% high and 24% (8 cases, and 2 with no value); Tauc gap 22% low and 29% (27 cases). Over amorphous materials of all sorts, they were 1% high and 2% for 50 bond lengths, and 1% high and 13% for 53 coordination numbers. Between like materials the Tauc gap did no better than predicting no change. There were too few cases to judge dielectric constant κ. No formation energy or thermal conductivity was compared.", "properties": {"density": {"bar": "met", "least_change_taken_as_resolved": "10%"}, "Young's modulus": {"bar": "missed, with an error in a change of 20%, against a bar of 13% and 44% for predicting no change", "least_change_taken_as_resolved": "22%"}, "refractive index": {"bar": "missed, with an error in a change of 11%, against a bar of 3.5% and 22% for predicting no change", "least_change_taken_as_resolved": "13%"}, "mean bond length": {"bar": "missed, with an error in a change of 2.7% among films, against a bar of 2% and 22% for predicting no change", "least_change_taken_as_resolved": "4%"}, "mean coordination number": {"bar": "missed, with an error in a change of 13% (15% among films), against a bar of 10% and 69% for predicting no change", "least_change_taken_as_resolved": "17%"}}, "failed": {"Tauc gap, between like materials": "an error in a change of 29%, against a bar of 9% and 24% for predicting no change"}}, "atoms_in_the_cell": {"Ag": 24, "Ge": 7, "Si": 17, "Te": 52}, "density_g_per_cm3": 5.991, "youngs_modulus_gpa": 34.857, "mean_coordination": 3.9, "mean_bond_length_angstrom": 2.733, "formation_energy_ev_per_atom": 0.04, "bulk_modulus_gpa": 29.112, "shear_modulus_gpa": 13.402, "failures": [], "structure_from_the_learned_potential": {"cubic_cell_side_angstrom": 14.018, "positions_angstrom": {"Ag": [[0.771, 12.829, 3.108], [9.192, 13.885, 6.662], [4.43, 4.19, 8.17], [8.338, 5.899, 4.692], [3.26, 0.238, 3.447], [0.718, 6.501, 13.264], [2.798, 12.265, 7.165], [1.879, 10.554, 1.613], [5.885, 13.005, 8.652], [3.345, 13.072, 9.882], [2.143, 3.864, 13.282], [6.166, 9.121, 10.312], [13.61, 12.169, 0.724], [11.912, 7.919, 3.568], [4.68, 3.817, 0.703], [12.26, 5.529, 5.73], [7.072, 10.486, 7.927], [10.683, 3.103, 9.528], [9.983, 6.033, 13.161], [0.727, 9.424, 5.213], [0.771, 2.432, 9.779], [8.724, 4.142, 11.411], [4.483, 12.062, 2.122], [7.786, 6.831, 11.044]], "Ge": [[10.996, 4.024, 3.946], [9.543, 9.948, 4.221], [7.382, 11.156, 11.323], [1.06, 1.64, 5.515], [7.783, 4.936, 7.101], [9.918, 10.075, 8.155], [7.892, 11.245, 13.739]], "Si": [[8.463, 2.979, 1.124], [2.362, 7.419, 8.024], [12.434, 1.56, 7.359], [10.596, 2.163, 0.569], [6.856, 1.264, 0.811], [6.652, 9.272, 0.447], [13.983, 0.795, 1.856], [8.098, 13.328, 0.868], [1.461, 9.982, 11.201], [10.054, 10.258, 0.238], [0.988, 9.002, 9.059], [12.381, 3.286, 13.577], [1.871, 12.143, 13.597], [12.095, 9.045, 10.87], [9.856, 0.207, 13.572], [4.295, 6.296, 4.675], [6.304, 1.203, 12.541]], "Te": [[3.273, 10.019, 12.999], [9.948, 8.665, 12.135], [4.199, 3.993, 5.478], [1.023, 5.026, 10.87], [3.475, 6.076, 9.861], [11.871, 4.665, 11.571], [5.372, 2.0, 2.685], [4.209, 8.235, 6.424], [3.23, 6.162, 0.613], [8.691, 8.398, 1.645], [9.354, 5.859, 9.075], [13.444, 4.885, 1.197], [1.496, 2.47, 3.087], [8.922, 13.063, 3.25], [11.796, 10.514, 2.113], [10.252, 7.57, 5.715], [3.351, 0.829, 6.469], [3.39, 13.933, 0.416], [2.129, 6.172, 3.225], [4.78, 9.318, 2.106], [6.566, 7.294, 8.038], [2.651, 11.46, 4.432], [6.899, 10.051, 5.242], [0.43, 8.405, 2.605], [4.643, 2.982, 11.861], [13.245, 13.815, 5.67], [0.982, 12.493, 11.174], [3.389, 1.766, 9.404], [13.712, 9.078, 12.791], [11.633, 1.471, 2.771], [10.672, 11.655, 6.131], [12.491, 0.875, 9.75], [4.255, 10.592, 8.869], [6.887, 2.951, 8.681], [12.857, 7.517, 9.06], [10.941, 5.888, 1.807], [5.79, 7.685, 12.643], [6.179, 6.582, 3.127], [10.198, 2.473, 6.766], [0.818, 6.773, 6.163], [5.456, 12.96, 11.752], [7.463, 4.893, 13.867], [0.011, 3.52, 7.035], [11.464, 12.446, 12.881], [6.613, 0.881, 6.782], [8.717, 12.338, 9.345], [6.34, 12.599, 4.264], [8.449, 3.248, 3.667], [0.326, 10.921, 7.556], [0.316, 1.655, 13.411], [8.677, 1.293, 11.496], [11.954, 11.242, 9.63]]}}, "structure_relaxed_by_dft": {"cubic_cell_side_angstrom": 14.145, "positions_angstrom": {"Ag": [[0.657, 12.982, 3.195], [9.297, 13.992, 6.827], [4.383, 4.125, 8.231], [8.507, 5.966, 4.751], [3.233, 0.242, 3.487], [0.814, 6.512, 13.325], [2.953, 12.289, 7.225], [1.882, 10.716, 1.674], [5.879, 12.882, 8.28], [3.565, 13.185, 10.019], [2.087, 3.846, 13.278], [6.271, 9.251, 10.5], [13.754, 12.266, 0.744], [12.056, 8.11, 3.395], [4.459, 3.677, 0.758], [12.348, 5.63, 5.707], [7.299, 10.324, 8.012], [10.841, 3.152, 9.706], [10.009, 6.12, 13.16], [0.793, 9.551, 5.384], [0.821, 2.401, 10.194], [8.701, 4.118, 11.528], [4.498, 12.161, 2.197], [7.82, 6.842, 11.058]], "Ge": [[11.071, 4.307, 3.854], [9.567, 10.142, 4.16], [7.397, 11.36, 11.401], [1.048, 1.683, 5.551], [7.852, 5.035, 7.171], [10.115, 9.989, 8.087], [7.985, 11.376, 13.843]], "Si": [[8.539, 3.011, 1.117], [2.383, 7.488, 8.063], [12.587, 1.574, 7.49], [10.676, 2.187, 0.545], [6.942, 1.268, 0.812], [6.748, 9.364, 0.409], [14.025, 0.801, 1.913], [8.173, 13.443, 0.884], [1.481, 10.023, 11.322], [10.168, 10.421, 0.2], [1.011, 9.072, 9.145], [12.472, 3.298, 13.68], [1.855, 12.209, 13.712], [12.208, 9.177, 10.992], [9.925, 0.204, 13.693], [4.303, 6.366, 4.797], [6.371, 1.215, 12.676]], "Te": [[3.343, 10.14, 13.092], [10.038, 8.787, 12.241], [4.239, 4.01, 5.505], [1.008, 5.122, 10.893], [3.502, 6.091, 9.872], [11.973, 4.717, 11.69], [5.442, 1.98, 2.685], [4.203, 8.348, 6.466], [3.23, 6.124, 0.676], [8.759, 8.517, 1.681], [9.466, 5.762, 9.192], [13.565, 4.945, 1.119], [1.503, 2.48, 3.091], [9.003, 13.282, 3.285], [11.838, 10.698, 2.181], [10.392, 7.759, 5.585], [3.258, 0.807, 6.606], [3.422, 13.967, 0.431], [2.124, 6.215, 3.301], [4.939, 9.41, 2.143], [6.693, 7.376, 8.274], [2.665, 11.669, 4.426], [6.929, 10.209, 5.263], [0.561, 8.531, 2.763], [4.704, 2.999, 12.017], [13.355, 13.968, 5.724], [1.058, 12.535, 11.229], [3.408, 1.741, 9.605], [13.844, 9.097, 12.916], [11.713, 1.599, 2.784], [10.762, 11.758, 6.133], [12.675, 0.915, 9.909], [4.331, 10.677, 8.98], [6.906, 2.984, 8.686], [12.949, 7.647, 9.144], [11.081, 6.047, 1.706], [5.856, 7.731, 12.755], [6.237, 6.638, 3.29], [10.291, 2.419, 7.035], [0.778, 6.836, 6.236], [5.45, 13.063, 12.048], [7.562, 4.937, 13.978], [0.036, 3.542, 7.105], [11.572, 12.545, 13.067], [6.663, 0.894, 6.776], [8.74, 12.382, 9.319], [6.407, 12.744, 4.321], [8.562, 3.343, 3.691], [0.388, 11.078, 7.714], [0.284, 1.63, 13.55], [8.723, 1.258, 11.56], [11.961, 11.358, 9.625]]}}, "run_times": ["melt and quench on the learned potential PET-MAD-S 1.6 (with VASP's single points, to correct its pressure), 6 runs (100 atoms): 4,179 to 8,931 s each on 4 vCPUs (AMD EPYC).", "r²SCAN+rVV10 relaxation in VASP, 6 runs (100 atoms): 838 to 3,677 s each on 16 vCPUs (AMD EPYC, Intel Xeon).", "a step, with no result, 4 runs: 79 to 151 s each on 16 vCPUs (AMD EPYC, Intel Xeon).", "r²SCAN+rVV10 elastic constants in VASP, 6 runs (100 atoms): 935 to 1,788 s each on 16 vCPUs (AMD EPYC).", "HSE06 levels in VASP, 4 runs (100 atoms): 194 to 367 s each on 16 vCPUs (AMD EPYC).", "r²SCAN optical spectrum in VASP, 4 runs (100 atoms): 636 to 971 s each on 16 vCPUs (AMD EPYC)."]}